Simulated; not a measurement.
{"formula": "AgPaSe3", "space_group": "C2/m", "property": "effective masses", "method": {"name": "r²SCAN+rVV10 without spin–orbit coupling or phonons, as the bare bands' conductivity masses, averaged over each edge's carriers at 300 K", "program": "The DFT code and BoltzTraP2 26.3.1"}, "notes": ["A carrier's mass is the harmonic mean over directions.", "The distance to the next band is the least at one k-point, among the states within 0.1 eV of the edge.", "In reality an actinide's 5f bands are much changed by spin–orbit coupling and by correlation, which are left out, so the figures for any edge that is made of them are only a rough guide.", "Coordinates of k are in the reciprocal axes of the conventional cell.", "The remaining notes are on the crystal's structure and ground state.", "Few compounds of Pa have been made, so a missing competing phase is likelier than usual.", "r²SCAN+rVV10 puts Cu's and Ag's filled d levels too high, so such a compound's gap is typically 0.6 to 1.1 eV too narrow, and can close.", "With spin–orbit coupling a gap in r²SCAN+rVV10 is usually too narrow, so it needn't be nearer the real one than the gap without."], "caution": "Some of these results are doubtful; see the notes after them.", "structure": {"cell": {"a": 7.198, "b": 12.333, "c": 6.592, "beta": 113.81}, "sites": [["Ag", "4g", 0, 0.1747, 0], ["Pa", "4h", 0, 0.3335, 0.5], ["Se", "4i", 0.2673, 0, 0.2381], ["Se", "8j", 0.2452, 0.3322, 0.2643]], "relaxed_in": "r²SCAN+rVV10", "starting_structure": "a calculated one from the Alexandria database"}, "values": {"electron_mass_mₑ": 9.2, "electron_masses_by_direction_mₑ": {"at 11° from a": 7.7, "at 11° from the normal to the ab plane": 8.7, "along b": 12}, "electron_density_of_states_mass_mₑ": 12, "effective_density_of_conduction_states_at_300_K_per_cm3": 1.1e+21, "conduction_bottom_at": "near k = (0.23, 0.03, −0.37)", "distance_to_the_next_conduction_band_eV": 0.0, "hole_mass_mₑ": 1.4, "hole_masses_by_direction_mₑ": {"at 4° from [101]": 0.59, "along b": 3.1, "at 10° from [10−1]": 5.5}, "hole_density_of_states_mass_mₑ": 2.4, "effective_density_of_valence_states_at_300_K_per_cm3": 9.2e+19, "valence_top_at": "Γ", "distance_to_the_next_valence_band_eV": 0.11}, "ground_state": {"method": "r²SCAN+rVV10", "program": "dft", "energy_above_hull_meV_per_atom": 36, "magnetic_order": "none"}, "notes_on_the_results": {"notes": ["HSE06 puts the conduction bottom at Γ, so the electrons' masses may differ from these.", "The remaining notes are on the crystal's structure and ground state.", "The crystal lies 36 meV per atom above another structure of this formula, one from our own calculations in space group Cmcm."], "on_the_method": {"known_error": "We have no test on bands as narrow as its electrons', whose masses depend strongly on the functional, and whose real carriers often hop as small polarons."}}, "run_times": {"this_property": ["r²SCAN+rVV10 single point with band energies, 5 runs (10 atoms, 36 k-points): from 16 s (bands at 76 k-points) to 40 s (bands at 320 k-points) on 16 vCPUs (Intel Xeon), summing to 2.5 min.", "r²SCAN+rVV10 single point with band energies (10 atoms, 36 k-points, bands at 1 k-point): 19 s on 4 vCPUs (Intel Xeon).", "BoltzTraP2, band interpolation and Boltzmann transport (10 atoms, 11 bands, 581 irreducible k-points): 12 s on 4 vCPUs (AMD EPYC).", "Together these used 42 vCPU-minutes."]}}